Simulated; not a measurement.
{"formula": "Rh3Pt", "space_group": "Pm-3m", "property": "orbital make-up of the electronic states", "method": {"name": "r²SCAN, with Löwdin's projections of the states", "program": "our DFT code", "known_error": "In our tests on 61 crystals, our DFT code and VASP agreed within 0.05 eV on a centre and 1 point on a share nine times in ten, but another choice of orbitals often changes a share by 10 to 60% of itself, and typically moves a centre by 0.1 eV, or by 0.3 for an early metal's d and 0.7 for a metal's p."}, "notes": ["Our DFT code projects the states on free atoms' orbitals, made orthogonal by Löwdin's method, and our own script averages over energy, so counts and shares are approximate.", "A shell's centre is the mean energy of the middle 80% of its filled states, over all its element's atoms, and its marks are the means around their 10% and 90% points. Its count includes its share of the bonds, so a formally empty shell has one too.", "Energies are from the Fermi level, and states are counted down to −12 eV. A shell may have gaps between its marks, so its centre is a mean and needn't be a level. Weight in a distant band can pull a mark far out, and the centre too.", "Densities of states are of both spins, and are converged to about 5%, except beside narrow peaks and in dips. Those at the Fermi level are averaged over about 0.1 eV, so beside a steep edge they take in its tail.", "The rest of the states lies in shells that aren't named, such as most elements' outer s, or in no orbital, as between the atoms. Most metals' empty p shells aren't projected on, so their neighbours' counts and shares take in part of that weight.", "These states are calculated without spin–orbit coupling, which would split Pt 5d."], "structure": {"cell": {"a": 3.835}, "sites": [["Rh", "3c", 0, 0.5, 0.5], ["Pt", "1a", 0, 0, 0]], "relaxed_in": "r²SCAN", "starting_structure": "a calculated one from the Materials Project"}, "values": {"filled_shells": {"Rh 4d": {"electrons_per_atom": 8.2, "centre_eV": -2.99, "lower_mark_eV": -5.7, "upper_mark_eV": -0.6}, "Pt 5d": {"electrons_per_atom": 8.8, "centre_eV": -4.12, "lower_mark_eV": -6.0, "upper_mark_eV": -1.2}}, "states_at_the_fermi_level_per_eV_per_atom": 1.47, "mean_states_per_eV_per_atom_in_ranges_from_the_fermi_level": {"−1.5 to 0 eV": 1.26, "−0.3 to 0 eV": 1.32, "0 to 0.3 eV": 1.7, "0 to 1.5 eV": 0.95}, "shares_at_the_fermi_level_percent": {"Rh 4d": 78, "Pt 5d": 18, "the rest": 4}, "states_at_the_fermi_level_per_eV_per_atom_of_its_element": {"Rh 4d": 1.54, "Pt 5d": 1.06}}, "ground_state": {"method": "r²SCAN", "program": "our DFT code", "energy_above_hull_meV_per_atom": 3, "magnetic_order": "none"}, "notes_on_the_results": {"notes": ["Within 1.5 eV of the Fermi level the density of states, per eV and atom and averaged over about 0.1 eV, is highest (1.92) at +0.30 eV. Within 1.5 eV of the Fermi level it is lowest (0.23) at +1.20 eV."]}, "run_times": {"this_property": ["Our DFT code, r²SCAN single point with density of states (4 atoms, 9×9×9 k-mesh, 17×17×17 k-mesh for the density of states): 7 s on 4 vCPUs (AMD EPYC)."]}}